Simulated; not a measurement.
{"formula": "BaZn2Sb2", "space_group": "Pnma", "property": "refractive index and optical absorption", "method": {"name": "r²SCAN+rVV10 by independent particles, moved to HSE06's gap, without excitons, local fields, phonons or spin–orbit coupling", "program": "dft"}, "caution": "Some of these results are doubtful; see the notes after them.", "values": {"refractive_index_at_589_nm": null, "onset_of_direct_absorption_at_1_per_μm_eV": null}, "structure": {"cell": {"a": 10.523, "b": 4.495, "c": 11.578}, "sites": [["Ba", "4c", 0.2452, 0.25, 0.1775], ["Zn", "4c", 0.0516, 0.25, 0.8801], ["Zn", "4c", 0.0975, 0.25, 0.4513], ["Sb", "4c", 0.3501, 0.25, 0.4628], ["Sb", "4c", 0.476, 0.25, 0.8385]], "relaxed_in": "r²SCAN+rVV10", "starting_structure": "a calculated one from the Materials Project"}, "ground_state": {"method": "r²SCAN+rVV10", "program": "dft", "energy_above_hull_meV_per_atom": 0, "magnetic_order": "none"}, "notes_on_the_results": {"notes": ["The unshifted direct gap is under 0.15 eV. The dipoles grow as one over that gap, and a shift doesn't shrink them, so the absorption near the edge can be far too high. So none of the figures in these notes is given as a value.", "Optical spectrum by independent particles, in the DFT code with r²SCAN+rVV10, without excitons, local fields, phonons or spin–orbit coupling. Every transition is moved up by 0.15 eV, which makes the least direct gap 0.22 eV, as in HSE06. That is also its band gap.", "The transition across r²SCAN+rVV10's least direct gap, at Γ, is forbidden or nearly so: its Kane energy 2|p|²/m is under 0.01 eV. The first one at that point whose mean Kane energy is 1 eV or more lies 1.29 eV higher.", "Averaged over polarisations, absorption reaches 1 per μm (10⁴ cm⁻¹) at 0.94 eV, which is 0.71 eV above the band gap of 0.22 eV, and 10 per μm at 1.55 eV. At 589 nm (2.10 eV) it is 23 per μm. Direct absorption that is under 1 per μm, but can still matter in a thick piece, begins at the least direct gap of 0.22 eV.", "Some polarisation reaches 1 per μm at 0.88 eV, and at 1.07 eV all of them do, a spread of 0.19 eV. By axis, it is first reached at 1.07 eV along a, 0.88 eV along b and 0.98 eV along c.", "Up to 7 eV, the mean ε₂ has a peak of 24 at 3.1 eV.", "With the ions held, the mean permittivity is 15.64 in the static limit, for a long-wave index of 3.95 and a birefringence of 0.137. At 589 nm the mean refractive index is 4.70 (4.37 along a, 4.51 along b and 5.19 along c), with a birefringence of 0.819. That photon's energy lies above the direct gap, so the index there is the real part of a complex one, and can change fast with the wavelength. The mean index rises by 0.2134 from 656 to 486 nm, for an Abbe number of 17.3, which doesn't count, since the crystal absorbs at or near those wavelengths.", "Sunlight (AM1.5G) offers 69.0 mA/cm² above the band gap of 0.22 eV, of which a film 500 nm thick on a mirror, with no reflection at its front, absorbs 53.2. With only the radiative loss of a perfect absorber with that gap, the film's efficiency would be 1.5%.", "The shift exceeds the gap that it corrects, so the strength of the absorption near the edge is uncertain. If p, d or f levels of Sb form a band edge, spin–orbit coupling mixes them, which can brighten a weak or forbidden transition, though not one that parity forbids, and can shrink the spread between polarisations.", "The remaining notes are on the crystal's structure and ground state.", "Learned potentials relaxed some other structures of this formula and put them higher, and DFT didn't calculate them, so one may still be lower.", "In r²SCAN+rVV10, a gap as narrow as this crystal's is often half the real one, or less."], "on_the_method": {"known_error": "Our tests don't cover a spectrum that fails its checks."}}, "run_times": {"this_property": ["HSE06 single point with band energies, 3 runs (20 atoms, 32 k-points): from 54 s to 61 s (both of those: bands at 4 k-points) on 32 vCPUs (AMD EPYC), summing to 2.9 min.", "r²SCAN+rVV10 single point with independent-particle optics, 2 runs (20 atoms, 126 k-points): 48 s (1 k-point for the optics, 46 empty bands) and 26 min (118 empty bands) on 16 vCPUs (AMD EPYC).", "Together these used 8.7 vCPU-hours."]}}